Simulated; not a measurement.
{"formula": "RbAlBr4", "space_group": "Pnma", "property": "refractive index and optical absorption", "method": {"name": "r²SCAN+rVV10 by independent particles, moved to HSE06's gap, without excitons, local fields, phonons or spin–orbit coupling", "program": "dft", "known_error": "In our tests on 54 crystals with direct gaps over 1.2 eV, it missed the refractive index measured below the gap by 3% on average, while Abbe numbers were about a quarter too high, and absorption near the edge was often only half the measured."}, "notes": ["The onsets rest on HSE06's gap, which is too narrow in such halides, and leave out excitons, which lower a real edge and so take back part of that error. In our tests on five, that gap lay from 1.5 eV under the measured edge of absorption to 0.3 above it.", "The remaining notes are on the crystal's structure and ground state.", "The gap of a halide in r²SCAN+rVV10 is typically 25 to 35% too narrow, by our tests."], "caution": "Some of these results are doubtful; see the notes after them.", "structure": {"cell": {"a": 11.342, "b": 7.406, "c": 9.903}, "sites": [["Rb", "4c", 0.1892, 0.25, 0.1995], ["Al", "4c", 0.0672, 0.25, 0.6881], ["Br", "4c", 0.2381, 0.25, 0.5624], ["Br", "4c", 0.3999, 0.25, 0.943], ["Br", "8d", 0.0697, 0.0003, 0.8278]], "relaxed_in": "r²SCAN+rVV10", "starting_structure": "a calculated one from the Materials Project"}, "values": {"refractive_index_at_long_wavelengths": 1.71, "electronic_permittivity": 2.91, "refractive_index_at_589_nm": 1.73, "refractive_index_at_589_nm_by_polarisation": {"along a": 1.74, "along b": 1.73, "along c": 1.73}, "birefringence_at_long_wavelengths": 0.009, "birefringence_at_589_nm": 0.009, "abbe_number": 38, "onset_of_direct_absorption_at_1_per_μm_eV": 5.79, "onset_above_band_gap_eV": 0.27, "onset_of_direct_absorption_at_10_per_μm_eV": 6.44, "direct_absorption_at_589_nm_per_μm": 0, "efficiency_of_an_ideal_solar_cell_0.5_μm_thick_by_direct_absorption_percent": 0.0}, "ground_state": {"method": "r²SCAN+rVV10", "program": "dft", "energy_above_hull_meV_per_atom": 0, "magnetic_order": "none"}, "notes_on_the_results": {"notes": ["Every transition is moved up by 0.59 eV, which makes the least direct gap 5.52 eV, as in HSE06. That is also its band gap, to within 0.02 eV.", "The transition across r²SCAN+rVV10's least direct gap, at Γ, is forbidden or nearly so: its Kane energy 2|p|²/m is under 0.01 eV. The first transition at that point whose mean Kane energy is 1 eV or more lies 0.25 eV higher.", "Some polarisation reaches 1 per μm at 5.77 eV, and at 5.99 eV all of them do, a spread of 0.23 eV. By axis, it is first reached at 5.99 eV along a, 5.77 eV along b and 5.79 eV along c.", "Up to 13 eV, the mean ε₂, smoothed by 0.1 eV, has peaks of 4.4 at 7.9 eV and 5.9 at 9.0 eV.", "Spin–orbit coupling, which is left out, narrows the band gap by 0.07 eV, and may move the onsets by as much.", "The remaining notes are on the crystal's structure and ground state.", "The crystal's relaxation moved far from the starting structure."]}, "run_times": {"this_property": ["HSE06 single point with band energies (24 atoms, 8 k-points, bands at 4 k-points): 25 s on 32 vCPUs (Intel Xeon).", "r²SCAN+rVV10 single point with independent-particle optics (24 atoms, 24 k-points, 222 bands, k·p interpolation between the k-points): 4.1 min on 4 vCPUs (Intel Xeon).", "r²SCAN+rVV10 single point with independent-particle optics (24 atoms, 24 k-points, 1 k-point for the optics, 76 empty bands): 15 s on 16 vCPUs (AMD EPYC).", "Together these used 34 vCPU-minutes."]}}